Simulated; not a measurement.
{"formula": "Li4CuOsO6", "space_group": "C2", "property": "band gap", "method": {"name": "HSE06, without phonons or spin–orbit coupling", "program": "dft", "known_error": "In our tests on 44 magnetic insulators of 3d metals, HSE06 missed the measured gap, mostly an edge of absorption, by 0.7 eV on average, and was usually too wide."}, "notes": ["The least direct gap is taken within one spin.", "Spin–orbit coupling, which is left out, may change this gap.", "Coordinates of k are in the reciprocal axes of the conventional cell.", "The remaining notes are on the crystal's structure and ground state.", "r²SCAN binds monovalent Cu in oxides too weakly against divalent Cu and the metal, by about 0.1 eV for each Cu atom in our test against measurement. So it makes Cu₂O unstable against CuO and Cu, though the real one is stable.", "The magnetic orders were compared without spin–orbit coupling, which is strong on Os, and can change which is lowest.", "r²SCAN can choose the wrong magnetic order, or give one to a crystal that really has none."], "caution": "Some of these results are doubtful; see the notes after them.", "structure": {"cell": {"a": 5.082, "b": 8.801, "c": 5.029, "beta": 109.8}, "sites": [["Li", "2a", 0, 0, 0], ["Li", "2a", 0, 0.3219, 0], ["Li", "2a", 0, 0.6725, 0], ["Li", "2b", 0, 0.1639, 0.5], ["Cu", "2b", 0, 0.8311, 0.5], ["Os", "2b", 0, 0.4974, 0.5], ["O", "4c", 0.2396, 0.4923, 0.2711], ["O", "4c", 0.2284, 0.6584, 0.7337], ["O", "4c", 0.2439, 0.3417, 0.7317]], "relaxed_in": "r²SCAN", "starting_structure": "a calculated one from the Open Quantum Materials Database"}, "values": {"band_gap_eV": 1.28, "gap_type": "indirect", "valence_top_at": "zone-boundary point k = (0, 1, 0)", "conduction_bottom_at": "zone-boundary point k = (0, 1, 0.5)", "least_direct_gap_eV": 1.39, "least_direct_gap_at": "zone-boundary point k = (0, 1, 0.5)", "band_gap_with_spin_orbit_eV": null}, "ground_state": {"method": "r²SCAN", "program": "dft", "energy_above_hull_meV_per_atom": 16, "band_gap_eV": 0.47, "band_gap_with_spin_orbit_eV": 0.42, "magnetic_order": "ferrimagnetic"}, "notes_on_the_results": {"notes": ["Both edges belong to the majority spin.", "HSE06 can hold up moments and open a false gap in a compound of a 4d or 5d metal that is really a metal, as many ruthenates and molybdates are.", "HSE06 with spin–orbit coupling isn't set up here for magnets. The change that the coupling makes in r²SCAN would leave a gap of 1.23 eV, but what it does to this partly filled shell there needn't hold in HSE06."]}, "run_times": {"this_property": ["HSE06 single point with band energies (12 atoms, 4×4×4 k-mesh, bands at 5 k-points, spin-polarised): 51 s on 16 vCPUs (Intel Xeon)."]}}